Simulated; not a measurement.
{"material": "amorphous La₉₀Ba₅Hf₅ oxide", "family": "amorphous high-κ oxides", "design": {"base": "La", "second": "Hf", "second_percent": 5, "third": "Ba", "third_percent": 5, "fourth": null, "fourth_percent": 0, "nitrogen": 0}, "nominal_atomic_percent": {"Ba": 2.0, "Hf": 2.0, "La": 36.0, "O": 60.0}, "method": "One cell of this glass, which learned potentials quenched from the melt and DFT then relaxed. One cell's values scatter about the glass's. Springs kept the hot anions from pairing. So fast a quench leaves more disorder than a real glass has, and the composition may really crystallise or unmix. VASP then calculated the cells in r²SCAN+rVV10 at one k-point, without spin. A cell counts as relaxed if no force is over 0.15 eV/Å. A learned potential proposes how the ions follow a strain or a field, and directions in which it slides are pinned. That can leave one cell's modulus a fifth too high. The moduli are Voigt's averages, an upper bound. Neighbours are counted within 1.32 times the cation's usual distance to its three nearest anions, and their means are over the cations. The mean bond length averages each kind of bond's median. The formation energy is from the elements' crystals and molecules, whose runs had their own cutoff and k-meshes, with no correction. The electrons' responses are plain r²SCAN's. The spectrum is of independent electrons on a finer mesh, with the empty bands raised by HSE06's shift. Tauc's line is fitted where α is 30,000 to 200,000 per cm, and no gap is given where it ends well below the cells' lowest transitions. The index is at 633 nm, from ε∞ in a finite field, with that spectrum's dispersion.", "check_against_measurements": {"summary": "Against measurements on dense films and bulk glasses of oxides and oxynitrides, this method's mean error, and its root-mean-square error in a change, were: density 1% low and 5% (45 cases); Young's modulus 18% low and 21% (29 cases); index 1% high and 3% (34 cases); dielectric constant κ 3% low and 37% (76 cases); Tauc gap 13% low and 23% (31 cases, and 1 with no value). Over amorphous materials of all sorts, they were 1% high and 2% for 50 bond lengths, and 1% high and 13% for 53 coordination numbers. No formation energy or thermal conductivity was compared.", "properties": {"density": {"bar": "met", "least_change_taken_as_resolved": "12%"}, "Young's modulus": {"bar": "missed, with an error in a change of 21% (23% among films), against a bar of 11% and 64% for predicting no change", "least_change_taken_as_resolved": "26%"}, "refractive index": {"bar": "missed, with an error in a change of 4.1% among films, against a bar of 3.5% and 19% for predicting no change", "least_change_taken_as_resolved": "7%"}, "dielectric constant κ": {"bar": "missed, with an error in a change of 37% (45% among films), against a bar of 15% and 90% for predicting no change", "least_change_taken_as_resolved": "57%"}, "Tauc gap": {"bar": "missed, with an error in a change of 23%, against a bar of 9% and 39% for predicting no change", "least_change_taken_as_resolved": "26%"}, "mean bond length": {"bar": "missed, with an error in a change of 2.7% among films, against a bar of 2% and 22% for predicting no change", "least_change_taken_as_resolved": "4%"}, "mean coordination number": {"bar": "missed, with an error in a change of 13% (15% among films), against a bar of 10% and 69% for predicting no change", "least_change_taken_as_resolved": "17%"}}}, "known_limit": "In the comparison with measurements, five of nine films with much La or Zr had a calculated κ of 1.6 to 1.8 times the measured one, though two of LaLuO₃ had a third too little. So a rise in κ that comes from adding either may not be real.", "atoms_in_the_cell": {"Ba": 2, "Hf": 2, "La": 36, "O": 60}, "density_g_per_cm3": 6.234, "youngs_modulus_gpa": 60.565, "mean_coordination": 6.15, "mean_bond_length_angstrom": 2.434, "formation_energy_ev_per_atom": -3.6, "bulk_modulus_gpa": 63.63, "shear_modulus_gpa": 22.576, "failures": [], "structure_from_the_learned_potential": {"cubic_cell_side_angstrom": 12.186, "positions_angstrom": {"Ba": [[10.615, 11.129, 1.737], [10.184, 3.005, 6.797]], "Hf": [[8.967, 10.947, 10.53], [2.688, 4.172, 1.286]], "La": [[4.136, 6.58, 7.638], [8.772, 6.427, 8.192], [7.929, 0.943, 4.625], [8.541, 2.409, 9.905], [11.834, 0.45, 9.285], [6.637, 6.985, 5.172], [2.553, 6.551, 10.744], [4.324, 9.842, 4.764], [0.391, 0.262, 4.926], [6.602, 8.425, 10.689], [0.073, 6.902, 1.636], [1.339, 1.033, 0.479], [3.506, 0.303, 6.891], [7.952, 1.625, 1.296], [9.125, 5.939, 0.294], [4.934, 1.636, 11.61], [10.194, 6.31, 4.478], [10.178, 10.079, 7.217], [12.053, 9.223, 11.006], [2.853, 9.575, 1.225], [6.307, 3.824, 7.179], [11.549, 3.145, 2.749], [0.4, 9.023, 4.229], [8.734, 9.611, 4.211], [2.78, 3.015, 9.28], [6.983, 11.873, 7.708], [2.979, 6.319, 3.985], [5.948, 4.933, 11.114], [6.436, 10.365, 1.539], [2.079, 3.346, 5.403], [11.796, 3.968, 10.861], [0.518, 6.262, 7.376], [1.542, 9.732, 7.575], [6.367, 4.48, 2.752], [3.534, 10.652, 10.229], [4.422, 0.983, 3.042]], "O": [[12.01, 8.497, 6.545], [2.662, 8.55, 3.348], [11.382, 6.771, 11.636], [3.816, 10.355, 7.807], [5.446, 12.075, 5.671], [0.736, 3.406, 0.726], [8.349, 0.513, 11.433], [10.415, 8.277, 3.219], [10.582, 5.516, 6.771], [10.805, 2.612, 9.208], [6.482, 9.055, 3.745], [4.25, 4.316, 8.08], [2.94, 11.694, 0.014], [8.372, 4.23, 8.241], [4.351, 7.674, 5.556], [8.336, 11.083, 6.074], [3.592, 4.172, 11.474], [4.047, 0.742, 9.367], [0.983, 1.941, 10.55], [10.945, 11.35, 11.282], [7.631, 1.8, 6.829], [1.918, 2.019, 7.374], [5.921, 0.388, 1.039], [1.2, 10.792, 9.626], [7.967, 6.514, 10.411], [0.501, 6.735, 4.115], [8.831, 7.945, 5.994], [10.151, 9.446, 9.443], [8.071, 5.714, 3.901], [3.304, 2.155, 1.262], [11.943, 11.619, 7.174], [2.093, 6.118, 0.856], [10.65, 5.315, 2.197], [6.426, 2.101, 3.366], [8.168, 11.538, 2.773], [2.19, 8.772, 11.281], [6.931, 5.918, 0.812], [2.335, 5.592, 6.198], [1.761, 4.157, 3.174], [6.386, 3.134, 0.558], [9.264, 12.141, 8.813], [7.237, 10.308, 9.443], [5.488, 4.885, 5.087], [4.775, 6.853, 10.083], [0.379, 9.363, 1.282], [2.815, 1.26, 4.734], [8.2, 9.702, 12.019], [1.187, 4.946, 9.402], [4.996, 9.481, 12.039], [10.979, 10.808, 4.468], [12.092, 2.626, 5.014], [0.125, 0.792, 2.472], [2.089, 7.598, 8.494], [6.592, 6.286, 7.443], [6.244, 2.889, 9.894], [2.017, 10.698, 5.44], [9.468, 3.759, 11.658], [4.343, 10.866, 2.701], [9.395, 2.138, 3.172], [4.198, 5.009, 2.327]]}}, "structure_relaxed_by_dft": {"cubic_cell_side_angstrom": 12.065, "positions_angstrom": {"Ba": [[10.538, 11.061, 1.804], [9.921, 3.001, 6.785]], "Hf": [[8.891, 10.92, 10.408], [2.708, 4.093, 1.223]], "La": [[4.121, 7.255, 7.679], [8.619, 6.419, 8.105], [7.647, 0.878, 4.648], [8.233, 2.876, 10.064], [11.778, 0.64, 9.012], [6.597, 6.918, 5.073], [2.272, 6.499, 10.68], [4.26, 9.842, 4.77], [0.375, 0.342, 4.946], [6.664, 8.302, 10.675], [0.152, 6.864, 1.744], [1.359, 0.958, 0.358], [3.582, 0.489, 6.821], [7.92, 1.443, 1.225], [9.156, 5.938, 0.361], [5.006, 1.399, 11.307], [10.136, 6.165, 4.599], [9.938, 9.973, 7.22], [11.94, 9.263, 10.93], [2.833, 9.447, 1.254], [6.046, 3.833, 7.16], [11.353, 3.048, 2.705], [0.406, 8.907, 4.267], [8.701, 9.541, 4.189], [2.781, 3.126, 9.063], [6.89, 11.858, 7.903], [3.134, 6.195, 4.013], [5.572, 5.032, 11.415], [6.343, 10.207, 1.602], [2.074, 3.334, 5.492], [11.744, 3.944, 10.765], [0.615, 6.262, 7.151], [1.43, 9.805, 7.51], [6.531, 4.372, 2.796], [3.603, 10.319, 10.092], [4.284, 1.034, 2.964]], "O": [[11.855, 8.469, 6.538], [2.581, 8.396, 3.323], [11.604, 6.685, 11.557], [3.857, 9.803, 7.574], [5.326, 12.05, 5.328], [0.728, 3.36, 0.763], [7.766, 0.591, 10.807], [10.362, 8.092, 3.24], [10.477, 5.499, 6.933], [10.495, 2.662, 9.283], [6.448, 8.953, 3.703], [3.998, 2.76, 6.992], [3.075, 11.593, 11.914], [8.161, 4.246, 8.174], [4.402, 7.68, 5.448], [8.108, 10.978, 6.029], [3.247, 4.291, 11.202], [4.613, 0.307, 9.16], [1.133, 2.033, 10.365], [10.716, 11.453, 11.241], [7.389, 1.867, 6.808], [1.511, 1.649, 7.44], [5.873, 0.35, 1.02], [1.186, 10.835, 9.587], [7.914, 6.289, 10.411], [0.604, 6.502, 4.517], [8.74, 7.845, 5.93], [10.044, 9.308, 9.483], [8.085, 5.158, 4.505], [3.317, 2.095, 1.024], [11.725, 11.448, 7.064], [2.178, 6.126, 1.051], [10.589, 5.3, 2.309], [6.355, 2.064, 3.158], [8.053, 11.398, 2.765], [2.15, 8.731, 11.218], [7.085, 6.018, 1.109], [2.737, 5.548, 6.456], [2.173, 4.05, 3.208], [6.668, 3.037, 0.103], [9.248, 11.87, 8.595], [7.247, 10.001, 9.274], [5.202, 5.064, 4.556], [4.602, 6.931, 10.052], [0.369, 9.342, 1.299], [2.683, 1.279, 4.699], [8.157, 9.74, 11.97], [1.202, 4.85, 9.128], [4.992, 9.31, 11.933], [10.867, 10.695, 4.41], [11.885, 2.745, 4.976], [0.21, 0.785, 2.422], [1.886, 7.682, 8.525], [6.362, 6.347, 7.347], [5.573, 3.382, 9.527], [1.936, 10.582, 5.337], [9.565, 3.749, 11.806], [4.214, 10.796, 2.657], [9.287, 1.993, 3.033], [4.564, 4.736, 1.612]]}}, "run_times": ["melt and quench on the learned potential PET-MAD-S 1.6 (with VASP's single points, to correct its pressure), 6 runs (100 atoms): 4,330 to 23,404 s each on 4 vCPUs (AMD EPYC, Intel Xeon).", "r²SCAN+rVV10 relaxation in VASP, 6 runs (100 atoms): 646 to 5,078 s each on 16 vCPUs (AMD EPYC, Intel Xeon).", "r²SCAN response to a field in VASP, 4 runs (100 atoms): 3,561 to 5,313 s each on 16 vCPUs (AMD EPYC, Intel Xeon).", "r²SCAN+rVV10 force constants in VASP, 4 runs (100 atoms): 1,838 to 2,742 s each on 16 vCPUs (AMD EPYC, Intel Xeon).", "r²SCAN+rVV10 elastic constants in VASP, 6 runs (100 atoms): 2,102 to 5,603 s each on 16 vCPUs (AMD EPYC, Intel Xeon).", "HSE06 levels in VASP, 4 runs (100 atoms): 402 to 588 s each on 16 vCPUs (AMD EPYC).", "r²SCAN optical spectrum in VASP, 4 runs (100 atoms): 1,530 to 2,342 s each on 16 vCPUs (AMD EPYC, Intel Xeon).", "r²SCAN response to a field in VASP (again, by damped steps, as the Born charges had missed their sum rule) (100 atoms): 6,937 s on 16 vCPUs (AMD EPYC)."]}